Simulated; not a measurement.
{"material": "amorphous SiO₂/largely crystalline HfO₂ with an oxide layer of 75% Ca and 25% Mg", "family": "dipole layers between amorphous silica and largely crystalline hafnia", "design": {"dopant": "Ca", "codopant": "Mg", "share": 25}, "added_cations_1e14_per_cm2": {"Ca": 5.44, "Mg": 1.81}, "method": "Learned potentials made this structure. NEP89 quenched the two films, and PET-MAD relaxed them, and then, with every mass set to 25 u, melted the middle of the stack at 5000 K, held it at 3200 K for 4.5 ps, cooled it to 1400 K in 9 ps and then to 100 K, and relaxed it. r²SCAN at 500 eV (PAW, Γ point, dipole correction) then relaxed it for up to 12 steps, towards 0.12 eV/Å. Atoms tagged 0 stayed where the potentials put them, and those tagged 2 moved as one body. The undoped stacks' and crystalline oxides' values were calculated beforehand in the DFT code, with the same PAW files. A threshold shift is the vacuum step of a blank, which is the same stack with a layer of HfO₂, less this stack's.", "check_against_measurements": "This method missed its check: for six elements, differences between mean shifts were 0.32 V off, where 0.25 was allowed and predicting no change gives 0.44. That supports a large change's direction, and not its size. The other quantities are unchecked. No measured shift was compared for Ca.", "limits": "There is no silicon channel, gate metal or fixed charge, and the layer was put at the interface by hand. The potentials have no explicit long-range electrostatics. PET-MAD's energies favour large dipoles more than r²SCAN's do, so it probably exaggerates differences between layers. The slab's free faces can set its gap. The melt's height is fixed by an assumed volume for each oxide, which the added thickness mostly repeats.", "note": "This is one small glass. Its step scatters from glass to glass by 0.6 to 1.2 V, depending on the layer, so only the mean of many is a prediction. A state's shares are as the DFT code divides it among the atoms, and another division would give other shares.", "zero_of_the_shifts": "The blank only adds HfO₂ to HfO₂, which should shift nothing, yet its vacuum step lies 0.26 ± 0.05 V from that of the stack with no layer, for an unknown cause. So the zero of these shifts is unsure by about that much, and those from the blank were mostly more negative than the measured ones.", "threshold_shift_of_all_cells_V": {"mean": -0.756, "standard_error": 0.079, "cells": 127, "mean_from_the_stack_with_no_layer": -0.495}, "r2SCAN": {"vacuum_step_hafnia_less_silica_eV": -1.068, "slab_gap_eV": 3.997, "highest_filled_state_shares": {"O": 0.95, "Si": 0.04, "Hf": 0.0, "Ca": 0.01, "Mg": 0.0}, "lowest_empty_state_shares": {"O": 0.57, "Si": 0.03, "Hf": 0.26, "Ca": 0.12, "Mg": 0.03}, "threshold_shift_V": -0.452, "largest_force_left_eV_per_angstrom": 0.079, "dopants": {"Ca": {"effective_coordination_number": 4.5, "oxygen_bond_angstrom": 2.295, "share_of_its_oxygens_on_Si": 0.37, "share_of_its_oxygens_on_Hf": 0.7}, "Mg": {"effective_coordination_number": 4.78, "oxygen_bond_angstrom": 2.025, "share_of_its_oxygens_on_Si": 0.56, "share_of_its_oxygens_on_Hf": 0.67}}, "Si_O_Si_bridges": 42, "oxygens_on_one_Si": 12, "O_O_bonds": 0}, "structure_from_the_learned_potentials": {"cell_angstrom": [10.5, 10.5, 29.0], "elements": "O Si O Si O O O Si O O Si Si O O Si Si O Si O Si O O O O O O Si O O Si Si O Si O O O O O O O O O Si O Si Si Si Si O O O O O O O O Si Si O O O O Si Si O O Si O O O O Si O O Hf O Hf O O O O O O O Hf Hf O Hf O O O O O O O O O O O Hf O Hf O O O Hf Hf O Hf O Hf O O O O Hf O O O O O Hf Hf Hf O Hf O Hf O O O O O Hf Hf O Hf Hf Hf O Hf O Hf O O Ca O O O Ca Ca O Ca Ca Mg O Ca O Mg O", "tags": "1001101011100111000101100011100111001000000110010111100010001011001111101211211111111112221221112222222121112221222121212221111122212112222111221111111111111111", "positions_angstrom": [[5.747, 1.551, 12.574], [8.084, 5.656, 6.853], [2.458, 1.23, 8.049], [9.336, 1.885, 13.798], [5.038, 6.792, 12.876], [4.621, 7.228, 5.758], [3.936, 5.787, 10.108], [8.967, 0.831, 7.437], [3.167, 6.95, 14.66], [5.804, 8.039, 10.647], [3.296, 4.534, 10.935], [7.81, 8.662, 7.054], [7.625, 8.585, 8.687], [8.52, 6.618, 11.064], [4.748, 6.524, 14.494], [6.569, 9.16, 9.759], [8.011, 5.58, 8.481], [2.859, 3.557, 6.02], [8.404, 7.239, 6.526], [8.606, 7.072, 12.622], [5.014, 1.647, 7.495], [9.787, 8.009, 13.165], [9.552, 3.116, 12.703], [6.356, 9.006, 6.422], [0.539, 3.223, 8.217], [4.599, 8.04, 8.221], [5.791, 2.738, 11.458], [9.326, 4.333, 10.365], [7.296, 8.114, 12.828], [5.016, 5.669, 6.172], [3.93, 6.607, 8.647], [7.304, 10.068, 10.899], [1.269, 7.399, 9.55], [2.555, 3.324, 10.048], [9.648, 1.973, 6.488], [4.716, 5.544, 7.75], [1.316, 1.038, 10.445], [10.43, 6.488, 9.205], [6.643, 5.344, 6.088], [5.637, 10.237, 9.011], [2.336, 6.854, 8.405], [2.965, 3.714, 7.631], [6.07, 1.26, 8.642], [8.627, 1.819, 10.697], [5.739, 8.096, 12.265], [10.417, 3.417, 6.698], [4.815, 8.59, 6.692], [8.628, 0.337, 11.329], [9.85, 0.458, 8.731], [9.897, 9.939, 11.064], [3.763, 0.812, 14.156], [2.262, 4.643, 12.164], [4.553, 3.708, 11.62], [3.967, 4.629, 5.425], [7.546, 1.38, 7.995], [0.984, 8.976, 9.297], [5.194, 0.367, 13.554], [3.644, 0.997, 6.907], [3.87, 9.921, 6.477], [9.304, 4.615, 6.468], [7.136, 3.621, 11.868], [1.226, 3.705, 5.716], [9.07, 5.822, 9.72], [8.651, 3.29, 11.342], [8.76, 9.914, 6.649], [3.258, 1.998, 5.66], [0.415, 10.38, 9.826], [4.991, 2.11, 16.502], [5.931, 2.197, 9.954], [8.5, 5.946, 13.788], [0.311, 1.447, 14.164], [2.073, 2.758, 8.583], [8.661, 7.784, 19.921], [3.273, 9.048, 21.753], [9.246, 6.769, 15.8], [8.422, 5.388, 19.34], [1.521, 7.934, 22.039], [1.543, 7.739, 19.908], [8.626, 2.626, 19.832], [1.34, 2.344, 19.867], [8.3, 2.282, 14.953], [7.025, 2.991, 17.603], [5.004, 2.525, 19.69], [5.19, 5.08, 14.946], [6.269, 9.082, 16.45], [3.375, 6.089, 19.404], [3.031, 7.285, 17.83], [10.272, 0.021, 23.142], [8.52, 4.118, 23.568], [5.019, 4.118, 23.575], [4.598, 9.9, 17.304], [8.523, 1.312, 23.517], [1.523, 9.372, 23.566], [5.528, 7.705, 15.296], [8.294, 5.153, 16.403], [0.085, 4.93, 17.881], [10.27, 9.048, 21.752], [8.52, 9.37, 23.568], [5.02, 6.561, 23.518], [3.272, 5.268, 23.144], [10.268, 1.271, 21.557], [3.273, 0.017, 23.144], [1.518, 6.562, 23.511], [7.504, 0.044, 17.333], [1.517, 1.314, 23.514], [8.741, 3.925, 18.035], [10.456, 6.41, 19.409], [10.004, 7.496, 17.655], [6.771, 0.019, 23.144], [3.274, 3.798, 21.753], [8.519, 2.683, 22.042], [6.982, 7.951, 17.948], [6.767, 3.799, 21.754], [3.273, 1.271, 21.562], [5.022, 9.369, 23.571], [2.125, 7.72, 16.153], [6.766, 6.522, 21.562], [8.35, 8.595, 15.705], [6.768, 9.05, 21.752], [2.247, 1.928, 17.04], [10.271, 6.52, 21.558], [8.52, 7.934, 22.042], [6.77, 5.267, 23.146], [1.498, 3.527, 18.3], [5.41, 5.323, 18.965], [10.088, 1.224, 19.507], [10.161, 2.422, 17.748], [3.573, 0.751, 16.172], [1.524, 4.12, 23.568], [3.272, 6.521, 21.56], [5.024, 1.312, 23.52], [0.039, 10.21, 18.199], [8.522, 6.559, 23.512], [5.057, 3.485, 18.046], [6.794, 6.679, 19.486], [10.272, 3.796, 21.752], [5.021, 7.931, 22.043], [1.523, 2.682, 22.04], [10.272, 5.268, 23.141], [2.086, 9.675, 16.048], [8.811, 9.142, 18.319], [0.638, 6.708, 15.307], [5.02, 2.681, 22.044], [6.77, 1.273, 21.56], [1.617, 5.134, 19.759], [3.213, 9.236, 19.224], [8.59, 0.582, 12.987], [6.229, 0.081, 14.819], [3.266, 4.446, 17.962], [1.437, 6.567, 13.004], [1.601, 2.341, 12.169], [8.572, 10.409, 19.807], [6.82, 1.179, 19.352], [0.415, 0.799, 16.31], [6.919, 1.56, 16.172], [4.888, 7.694, 19.922], [7.177, 4.33, 14.505], [5.06, 9.486, 12.722], [8.476, 9.332, 13.915], [1.705, 7.225, 11.046]]}, "structure_after_r2SCAN": {"cell_angstrom": [10.5, 10.5, 29.0], "elements": "O Si O Si O O O Si O O Si Si O O Si Si O Si O Si O O O O O O Si O O Si Si O Si O O O O O O O O O Si O Si Si Si Si O O O O O O O O Si Si O O O O Si Si O O Si O O O O Si O O Hf O Hf O O O O O O O Hf Hf O Hf O O O O O O O O O O O Hf O Hf O O O Hf Hf O Hf O Hf O O O O Hf O O O O O Hf Hf Hf O Hf O Hf O O O O O Hf Hf O Hf Hf Hf O Hf O Hf O O Ca O O O Ca Ca O Ca Ca Mg O Ca O Mg O", "tags": "1001101011100111000101100011100111001000000110010111100010001011001111101211211111111112221221112222222121112221222121212221111122212112222111221111111111111111", "positions_angstrom": [[5.784, 1.543, 12.539], [8.084, 5.656, 6.853], [2.458, 1.23, 8.049], [9.433, 1.866, 13.717], [4.771, 6.859, 12.907], [4.621, 7.228, 5.758], [3.953, 5.79, 10.103], [8.967, 0.831, 7.437], [3.212, 6.972, 14.929], [5.737, 8.029, 10.611], [3.333, 4.519, 10.916], [7.81, 8.662, 7.054], [7.625, 8.585, 8.687], [8.5, 6.716, 10.999], [4.751, 6.578, 14.586], [6.56, 9.148, 9.763], [8.011, 5.58, 8.481], [2.859, 3.557, 6.02], [8.404, 7.239, 6.526], [8.486, 7.103, 12.568], [5.014, 1.647, 7.495], [9.527, 8.068, 13.33], [9.611, 3.106, 12.642], [6.356, 9.006, 6.422], [0.539, 3.223, 8.217], [4.599, 8.04, 8.221], [5.831, 2.742, 11.445], [9.314, 4.37, 10.362], [7.122, 8.043, 12.801], [5.016, 5.669, 6.172], [3.93, 6.607, 8.647], [7.331, 10.025, 10.907], [1.264, 7.4, 9.547], [2.583, 3.319, 10.034], [9.648, 1.973, 6.488], [4.716, 5.544, 7.75], [1.32, 1.062, 10.403], [10.43, 6.488, 9.205], [6.643, 5.344, 6.088], [5.637, 10.237, 9.011], [2.336, 6.854, 8.405], [2.965, 3.714, 7.631], [6.07, 1.26, 8.642], [8.629, 1.812, 10.664], [5.582, 8.072, 12.226], [10.417, 3.417, 6.698], [4.815, 8.59, 6.692], [8.649, 0.33, 11.306], [9.85, 0.458, 8.731], [9.928, 9.939, 11.06], [3.84, 0.807, 14.152], [2.314, 4.616, 12.152], [4.593, 3.71, 11.597], [3.967, 4.629, 5.425], [7.546, 1.38, 7.995], [0.984, 8.976, 9.297], [5.233, 0.348, 13.495], [3.644, 0.997, 6.907], [3.87, 9.921, 6.477], [9.304, 4.615, 6.468], [7.169, 3.617, 11.85], [1.226, 3.705, 5.716], [9.063, 5.848, 9.714], [8.678, 3.284, 11.315], [8.76, 9.914, 6.649], [3.258, 1.998, 5.66], [0.426, 10.386, 9.816], [5.13, 2.041, 16.414], [5.939, 2.206, 9.938], [8.437, 5.88, 13.631], [0.428, 1.438, 14.017], [2.073, 2.758, 8.583], [8.908, 7.751, 19.74], [3.456, 9.004, 21.624], [9.32, 6.844, 15.386], [8.594, 5.366, 19.197], [1.704, 7.89, 21.909], [1.684, 7.764, 19.806], [8.772, 2.605, 19.683], [1.508, 2.323, 19.742], [8.46, 2.258, 14.924], [7.186, 3.08, 17.374], [5.195, 2.523, 19.559], [5.257, 5.129, 14.958], [6.33, 9.074, 16.496], [3.582, 6.06, 19.275], [3.153, 7.286, 17.774], [10.455, -0.024, 23.012], [8.703, 4.074, 23.438], [5.202, 4.074, 23.445], [4.7, 9.927, 17.333], [8.706, 1.268, 23.387], [1.706, 9.328, 23.436], [5.685, 7.741, 15.227], [8.517, 5.244, 16.249], [0.272, 4.952, 17.771], [10.454, 9.004, 21.622], [8.703, 9.326, 23.438], [5.204, 6.517, 23.388], [3.456, 5.224, 23.014], [10.451, 1.227, 21.427], [3.456, -0.027, 23.014], [1.701, 6.518, 23.381], [7.593, 0.056, 17.243], [1.7, 1.27, 23.384], [8.924, 3.964, 17.85], [10.66, 6.423, 19.274], [10.424, 7.572, 17.418], [6.954, -0.026, 23.014], [3.457, 3.754, 21.623], [8.703, 2.638, 21.912], [7.115, 7.956, 17.907], [6.95, 3.755, 21.624], [3.456, 1.227, 21.432], [5.205, 9.325, 23.441], [1.921, 7.732, 16.306], [6.949, 6.478, 21.432], [8.444, 8.656, 15.75], [6.952, 9.006, 21.622], [2.362, 1.956, 16.917], [10.454, 6.476, 21.428], [8.703, 7.889, 21.912], [6.953, 5.223, 23.016], [1.662, 3.535, 18.2], [5.599, 5.305, 18.827], [10.234, 1.227, 19.374], [10.321, 2.446, 17.621], [3.65, 0.721, 16.148], [1.707, 4.076, 23.438], [3.456, 6.477, 21.43], [5.208, 1.268, 23.39], [0.19, 10.247, 18.045], [8.706, 6.515, 23.382], [5.226, 3.474, 17.911], [6.983, 6.626, 19.377], [10.455, 3.752, 21.623], [5.204, 7.887, 21.913], [1.706, 2.638, 21.91], [10.455, 5.224, 23.011], [2.167, 9.659, 16.041], [9.008, 9.117, 18.147], [0.705, 6.691, 15.042], [5.203, 2.637, 21.914], [6.953, 1.229, 21.43], [1.804, 5.141, 19.649], [3.398, 9.23, 19.199], [8.619, 0.595, 12.952], [6.365, -0.003, 14.669], [3.442, 4.422, 17.857], [1.853, 6.593, 13.032], [1.689, 2.324, 12.154], [8.738, 10.373, 19.641], [6.983, 1.156, 19.233], [0.512, 0.844, 16.166], [7.042, 1.53, 16.078], [5.068, 7.66, 19.808], [7.222, 4.304, 14.593], [4.971, 9.512, 12.625], [8.132, 9.42, 13.956], [1.706, 7.231, 11.039]]}, "run_times": ["melt and quench of 2 cells with the learned potential PET-MAD, 64 runs (160 atoms): 1,933 to 5,438 s each on 4 vCPUs (AMD EPYC, Intel Xeon).", "r²SCAN relaxation, 127 runs (160 atoms): 93 to 488 s each on 16 vCPUs (AMD EPYC, Intel Xeon).", "HSE06 single point, 4 runs (160 atoms): 426 to 916 s each on 16 vCPUs (AMD EPYC, Intel Xeon)."]}